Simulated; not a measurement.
{"formula": "CoGaAlO4", "space_group": "P4_1", "property": "phonon spectrum", "method": {"name": "harmonic phonons by finite displacements in r²SCAN+U", "program": "The DFT code for the forces and phonopy 4.13 for the interpolation, with our own scripts for the force constants and sums", "known_error": "In our tests of r²SCAN on magnetic insulators, mostly with a U, the highest optical frequency at Γ, without any longitudinal shift, was typically 1% from the measured one and at worst 35% (17 crystals), and the entropy, which lacks the spins' part, up to 22% too low (4)."}, "notes": ["The force constants are from frozen waves at 6 distinct wavevectors, on a superlattice that is at least 11 Å across.", "The LO–TO splitting is from Born charges and ε∞ found by perturbation theory with PBEsol+U, on the crystal as relaxed in PBEsol+U, with a U of 3.32 eV on Co, so the longitudinal modes and the highest frequency are less sure than the rest.", "The sums over the modes are given whether or not the crystal survives to each temperature, and leave out anharmonicity, thermal expansion and the spins' part.", "An instability between the calculated wavevectors could be missed, as could a weak one to a uniform strain.", "The Debye temperature is that of a Debye spectrum with the same mean frequency, and can lie far from the usual one, which rests on the sound waves.", "The dispersion's lines are in the reciprocal axes of the conventional cell, and run from Γ up to the wave that doubles the primitive cell. A point with * is interpolated, which is least sure for the lowest branches, and can make a real mode imaginary. At ζ = 0 the longitudinal modes have their shift for that direction.", "The remaining notes are on the crystal's structure and ground state.", "In our tests on oxides, the gap in r²SCAN with a U missed measured ones by 0.5 eV on average, and was about as often too wide as too narrow.", "r²SCAN+U can choose the wrong magnetic order, or give one to a crystal that really has none.", "With a U, an order of the d orbitals can distort a crystal far more than it really does."], "caution": "Some of these results are doubtful; see the notes after them.", "structure": {"cell": {"a": 5.818, "c": 8.104}, "sites": [["Co", "4a", 0.0002, 0.245, 0], ["Ga", "4a", 0.2566, 0.7427, 0.1243], ["Al", "4a", 0.2481, 0.4994, 0.7489], ["O", "4a", 0.0152, 0.7271, 0.7549], ["O", "4a", 0.0178, 0.268, 0.7424], ["O", "4a", 0.2674, 0.4845, 0.9842], ["O", "4a", 0.2697, 0.5138, 0.5149]], "relaxed_in": "r²SCAN+U (U = 2.3 eV on Co)", "starting_structure": "a calculated one from the Open Quantum Materials Database"}, "values": {"has_imaginary_modes": false, "highest_frequency_cm-1": 755, "optical_frequencies_at_gamma_cm-1": [141, 147, 168, 168, 169, 170, 191, 191, 194, 197, 197, 208, 209, 214, 214, 219, 219, 229, 234, 234, 252, 282, 293, 293, 319, 336, 336, 339, 349, 360, 365, 370, 370, 376, 376, 388, 396, 398, 406, 408, 408, 424, 435, 437, 456, 456, 468, 468, 468, 469, 484, 484, 494, 516, 525, 525, 531, 531, 537, 558, 558, 561, 561, 572, 582, 584, 586, 623, 626, 627, 630, 630, 638, 638, 650, 702, 702, 734, 736, 736, 748], "frequencies_at_zone_boundary_cm-1": {"Z": [95, 95, 95, 95, 145, 145, 164, 164, 179, 179, 184, 184, 202, 202, 202, 202, 208, 208, 216, 216, 234, 234, 247, 247, 285, 285, 317, 317, 326, 326, 361, 361, 366, 366, 367, 367, 391, 391, 393, 393, 403, 403, 418, 418, 431, 431, 445, 445, 455, 455, 470, 470, 471, 471, 501, 501, 531, 531, 534, 534, 546, 546, 549, 549, 557, 557, 568, 568, 596, 596, 626, 626, 630, 630, 638, 638, 676, 676, 727, 727, 739, 739, 750, 750], "X": [105, 111, 123, 132, 140, 164, 167, 169, 182, 183, 186, 195, 196, 201, 202, 206, 206, 212, 224, 233, 237, 247, 255, 257, 291, 295, 320, 330, 338, 340, 351, 357, 358, 362, 368, 375, 382, 383, 386, 388, 391, 400, 401, 421, 425, 431, 436, 439, 449, 456, 467, 482, 486, 487, 498, 501, 523, 528, 529, 536, 542, 545, 547, 554, 561, 568, 578, 585, 587, 592, 606, 625, 632, 636, 638, 644, 679, 680, 724, 728, 733, 745, 745, 755], "R": [119, 119, 121, 121, 138, 138, 143, 143, 170, 170, 193, 193, 195, 195, 205, 205, 236, 236, 240, 240, 244, 244, 265, 265, 297, 297, 319, 319, 325, 325, 343, 343, 360, 360, 376, 376, 382, 382, 394, 394, 400, 400, 414, 414, 426, 426, 449, 449, 452, 452, 461, 461, 482, 482, 502, 502, 525, 525, 535, 535, 543, 543, 546, 546, 555, 555, 579, 579, 592, 592, 619, 619, 632, 632, 639, 639, 692, 692, 710, 710, 750, 750, 751, 751], "M": [133, 141, 146, 146, 158, 158, 171, 181, 191, 192, 193, 193, 197, 205, 213, 213, 215, 235, 235, 235, 253, 253, 269, 273, 282, 287, 304, 304, 328, 328, 342, 352, 356, 358, 358, 358, 370, 394, 394, 398, 400, 402, 402, 429, 441, 447, 449, 449, 450, 454, 469, 469, 479, 488, 488, 494, 525, 525, 529, 544, 548, 557, 557, 566, 568, 585, 586, 589, 589, 604, 604, 616, 616, 616, 617, 641, 700, 708, 708, 716, 736, 736, 738, 738], "A": [149, 149, 150, 150, 163, 163, 165, 165, 178, 178, 190, 190, 202, 202, 210, 210, 213, 213, 234, 234, 261, 261, 270, 270, 310, 310, 315, 315, 328, 328, 339, 339, 360, 360, 361, 361, 375, 375, 376, 376, 406, 406, 423, 423, 425, 425, 445, 445, 468, 468, 476, 476, 479, 479, 494, 494, 521, 521, 537, 537, 543, 543, 563, 563, 574, 574, 583, 583, 594, 594, 605, 605, 618, 618, 639, 639, 699, 699, 725, 725, 735, 735, 738, 738]}, "dispersion_cm-1": {"(ζ, 0, 0)": {"ζ = 0": [0, 0, 0, 141, 147, 168, 168, 169, 170, 191, 191, 194, 197, 200, 208, 209, 214, 214, 219, 221, 229, 234, 234, 252, 282, 293, 294, 319, 336, 337, 339, 349, 360, 365, 370, 371, 376, 388, 388, 396, 398, 406, 408, 413, 424, 435, 437, 456, 462, 468, 468, 469, 477, 484, 494, 510, 516, 525, 531, 531, 533, 537, 558, 558, 561, 572, 582, 584, 586, 608, 623, 627, 627, 630, 634, 638, 650, 702, 702, 733, 734, 736, 747, 748], "ζ = 1/4*": [54, 68, 116, 141, 153, 154, 160, 169, 178, 185, 188, 190, 194, 200, 205, 208, 211, 213, 219, 228, 232, 238, 244, 262, 287, 297, 311, 329, 330, 340, 343, 350, 354, 371, 372, 373, 378, 381, 387, 392, 396, 398, 410, 417, 430, 431, 435, 448, 452, 462, 468, 476, 479, 488, 491, 517, 521, 523, 527, 532, 537, 539, 545, 557, 569, 571, 579, 584, 585, 601, 614, 625, 627, 635, 639, 648, 653, 696, 718, 730, 732, 739, 747, 752], "ζ = 1/2": [105, 111, 123, 132, 140, 164, 167, 169, 182, 183, 186, 195, 196, 201, 202, 206, 206, 212, 224, 233, 237, 247, 255, 257, 291, 295, 320, 330, 338, 340, 351, 357, 358, 362, 368, 375, 382, 383, 386, 388, 391, 400, 401, 421, 425, 431, 436, 439, 449, 456, 467, 482, 486, 487, 498, 501, 523, 528, 529, 536, 542, 545, 547, 554, 561, 568, 578, 585, 587, 592, 606, 625, 632, 636, 638, 644, 679, 680, 724, 728, 733, 745, 745, 755]}, "(ζ, ζ, 0)": {"ζ = 0": [0, 0, 0, 141, 147, 168, 168, 169, 170, 191, 191, 194, 197, 200, 208, 209, 214, 214, 219, 221, 229, 234, 234, 252, 282, 293, 294, 319, 336, 337, 339, 349, 360, 365, 370, 371, 376, 388, 388, 396, 398, 406, 408, 413, 424, 435, 437, 456, 462, 468, 468, 469, 477, 484, 494, 510, 516, 525, 531, 531, 533, 537, 558, 558, 561, 572, 582, 584, 586, 608, 623, 627, 627, 630, 634, 638, 650, 702, 702, 733, 734, 736, 747, 748], "ζ = 1/4*": [93, 94, 146, 149, 153, 155, 162, 175, 177, 186, 187, 192, 195, 196, 202, 210, 214, 217, 219, 229, 235, 237, 257, 258, 285, 307, 314, 317, 335, 340, 346, 350, 360, 363, 366, 371, 379, 381, 391, 394, 395, 402, 411, 415, 431, 433, 437, 449, 454, 455, 472, 477, 478, 489, 491, 509, 521, 526, 528, 535, 541, 543, 552, 560, 562, 574, 577, 580, 586, 604, 615, 621, 626, 631, 640, 641, 667, 708, 709, 728, 735, 736, 739, 749], "ζ = 1/2": [133, 141, 146, 146, 158, 158, 171, 181, 191, 192, 193, 193, 197, 205, 213, 213, 215, 235, 235, 235, 253, 253, 269, 273, 282, 287, 304, 304, 328, 328, 342, 352, 356, 358, 358, 358, 370, 394, 394, 398, 400, 402, 402, 429, 441, 447, 449, 449, 450, 454, 469, 469, 479, 488, 488, 494, 525, 525, 529, 544, 548, 557, 557, 566, 568, 585, 586, 589, 589, 604, 604, 616, 616, 616, 617, 641, 700, 708, 708, 716, 736, 736, 738, 738]}, "(0, 0, ζ)": {"ζ = 0": [0, 0, 0, 141, 147, 168, 168, 170, 170, 191, 192, 194, 197, 197, 208, 211, 214, 214, 219, 219, 229, 234, 234, 253, 288, 293, 293, 326, 336, 336, 340, 349, 360, 365, 370, 370, 376, 376, 389, 396, 406, 407, 408, 408, 433, 435, 444, 456, 456, 468, 468, 468, 476, 484, 484, 516, 525, 525, 531, 531, 532, 537, 558, 559, 561, 561, 572, 582, 586, 611, 626, 627, 630, 630, 638, 638, 650, 702, 702, 734, 736, 736, 738, 748], "ζ = 1/4*": [50, 50, 75, 128, 130, 164, 168, 172, 173, 184, 190, 197, 197, 197, 206, 208, 210, 211, 213, 218, 231, 236, 239, 251, 285, 287, 309, 318, 323, 338, 348, 356, 360, 367, 371, 372, 382, 385, 392, 397, 399, 404, 412, 416, 425, 438, 450, 452, 455, 458, 463, 470, 474, 476, 495, 514, 523, 525, 533, 537, 538, 546, 546, 557, 557, 563, 570, 577, 585, 615, 621, 627, 628, 629, 631, 644, 659, 691, 723, 726, 732, 741, 746, 748], "ζ = 1/2": [95, 95, 95, 95, 145, 145, 164, 164, 179, 179, 184, 184, 202, 202, 202, 202, 208, 208, 216, 216, 234, 234, 247, 247, 285, 285, 317, 317, 326, 326, 361, 361, 366, 366, 367, 367, 391, 391, 393, 393, 403, 403, 418, 418, 431, 431, 445, 445, 455, 455, 470, 470, 471, 471, 501, 501, 531, 531, 534, 534, 546, 546, 549, 549, 557, 557, 568, 568, 596, 596, 626, 626, 630, 630, 638, 638, 676, 676, 727, 727, 739, 739, 750, 750]}}, "density_of_states": {"bin_width_cm-1": 40, "percent_of_modes": [0, 0, 2, 5, 9, 9, 4, 4, 7, 9, 7, 7, 4, 10, 6, 7, 2, 2, 6]}, "mean_frequency_cm-1": 413, "mean_frequency_by_element_cm-1": {"Co": 235, "Ga": 250, "Al": 418, "O": 496}, "debye_temperature_of_the_mean_frequency_K": 792, "widest_gap_cm-1": 0, "zero_point_energy_meV_per_atom": 76.7, "vibrational_free_energy_meV_per_atom": {"50 K": 77, "100 K": 76, "200 K": 70, "298 K": 58, "600 K": -12, "1000 K": -161}, "vibrational_entropy_J_per_K_mol_atoms": {"50 K": 0.4, "100 K": 2.4, "200 K": 8.6, "298 K": 14.8, "600 K": 29.3, "1000 K": 41.3}, "isochoric_heat_capacity_J_per_K_mol_atoms": {"50 K": 1.2, "100 K": 5.3, "200 K": 13.1, "298 K": 17.8, "600 K": 22.7, "1000 K": 24.1}, "isochoric_specific_heat_at_298_K_J_per_g_K": 0.568, "mean_on_site_force_constant_N_per_m": {"Co": 227, "Ga": 330, "Al": 309, "O": 254}, "rms_displacement_along_one_axis_at_298_K_Å": {"Co": 0.063, "Ga": 0.057, "Al": 0.058, "O": 0.065}, "rms_displacement_along_one_axis_at_0_K_Å": {"Co": 0.038, "Ga": 0.034, "Al": 0.042, "O": 0.05}, "rms_displacement_by_axis_at_298_K_Å": {"Co": {"c": 0.064, "perpendicular to c": 0.062}, "Ga": {"c": 0.058, "perpendicular to c": 0.056}, "Al": {"c": 0.058, "perpendicular to c": 0.058}, "O": {"c": 0.066, "perpendicular to c": 0.064}}}, "ground_state": {"method": "r²SCAN+U", "program": "dft", "energy_above_hull_meV_per_atom": 6, "magnetic_order": "antiferromagnetic"}, "notes_on_the_results": {"notes": ["The optical frequencies at Γ are without the shift of the longitudinal modes, which takes none above the highest.", "The zone's boundary is listed only where a wave doubles the cell. The softest mode there has 35% of its kinetic energy on Ga, 30% on Co, 25% on O and 11% on Al, and moves the atoms mostly perpendicular to c.", "The spectrum has no gap wider than 6 cm⁻¹.", "The forces are those of its calculated antiferromagnetic order at 0 K.", "Its d or f orbitals are ordered, and how its modes split depends on which of their states the search found.", "The remaining notes are on the crystal's structure and ground state.", "The crystal's structure is within 0.1 Å of space group P4_122.", "The crystal's relaxation began in space group P4_122 with 28 atoms in the primitive cell, and didn't keep that symmetry."]}, "run_times": {"this_property": ["r²SCAN+U single point, 190 runs (spin-polarised): from 31 s (56 atoms, 32 k-points) to 3.2 min (112 atoms, 16 k-points) on 16 vCPUs, summing to 5.6 h.", "PBEsol+U single point, 2 runs (56 atoms, 3×3×3 k-mesh, spin-polarised): 17 s each on 16 vCPUs (AMD EPYC).", "PBEsol+U search for the lowest filling of the orbitals (56 atoms, 4 k-points, spin-polarised, light settings): 75 s on 16 vCPUs (AMD EPYC).", "PBEsol+U relaxation, 2 runs (56 atoms, spin-polarised): 33 s (3×3×3 k-mesh, 6 steps) and 49 s (96 k-points, 2 steps) on 16 vCPUs (AMD EPYC).", "PBEsol+U single point with band energies, 2 runs (56 atoms, 96 k-points, spin-polarised): 47 s (bands at 9 k-points) and 83 s (bands at 33 k-points) on 16 vCPUs (AMD EPYC).", "PBEsol+U DFPT permittivity and Born charges with their ground state (56 atoms, 36 k-points, 4×4×4 k-mesh for the field's response in a reduced basis, spin-polarised): 12 min on 32 vCPUs (AMD EPYC).", "phonopy, phonon spectrum and thermal properties from given force constants (28 atoms): 6 s on 4 vCPUs (AMD EPYC).", "phonopy, phonon density of states from given force constants (28 atoms): 2 s on 4 vCPUs (AMD EPYC).", "phonopy, phonon dispersion from given force constants (28 atoms): 2 s on 4 vCPUs (AMD EPYC).", "Together these used 97 vCPU-hours."]}}